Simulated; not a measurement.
{"formula": "LiBiNpS4", "space_group": "Imma", "property": "Bader charges", "method": {"name": "r²SCAN+rVV10, with Bader's analysis of the density", "program": "our DFT code", "known_error": "In our tests on over 100 crystals, our DFT code's and VASP's mean charges of an element differed by 0.01 e in the median, and by about 0.3 e at most, in perchlorates, where our DFT code's match a calculation with all the electrons."}, "notes": ["Sites are numbered by element in the order of the structure's list, and are given only where an element's atoms differ by 0.05 e or more.", "A Bader charge is not an oxidation state: in a salt it's usually smaller, and in an alloy it also counts how the atoms share the space.", "Our own script averages the atoms' charges, and gives any maximum of the density on a bond between two like atoms of a non-metal or metalloid to those atoms.", "The values leave out spin–orbit coupling.", "The remaining notes are on the crystal's structure and ground state.", "A partly filled 5f shell has several states in r²SCAN, and a calculation can end in one that is up to 0.1 eV per atom above the lowest, with another gap and another ranking of the magnetic orders.", "The ground state's moments on neptunium are the spins alone, without the orbital moments that spin–orbit coupling brings. The real moments on neptunium, and their order, may be quite different, or they may vanish.", "r²SCAN puts the filled 5f levels of neptunium too high and the empty ones too low, so the real gap may be much wider than r²SCAN's.", "r²SCAN+rVV10 can choose the wrong magnetic order, or give one to a crystal that really has none."], "structure": {"cell": {"a": 7.908, "b": 8.015, "c": 11.289}, "sites": [["Li", "4e", 0, 0.25, 0.6274], ["Bi", "4c", 0.25, 0.25, 0.25], ["Np", "4a", 0, 0, 0], ["S", "8h", 0, 0.0019, 0.2367], ["S", "8i", 0.2328, 0.25, 0.0015]], "relaxed_in": "r²SCAN+rVV10", "starting_structure": "a calculated one from the Alexandria database"}, "values": {"mean_charges_e": {"Li": 0.9, "Bi": 1.38, "Np": 2.05, "S": -1.08}, "charges_of_unlike_sites_e": {"S1": -1.05, "S2": -1.11}, "mean_basin_volumes_Å3": {"Li": 4.2, "Bi": 21.6, "Np": 19.1, "S": 33.4}}, "ground_state": {"method": "r²SCAN+rVV10", "program": "our DFT code", "energy_above_hull_meV_per_atom": 21, "magnetic_order": "antiferromagnetic"}, "run_times": {"this_property": ["Our DFT code, r²SCAN+rVV10 single point with Bader charges (28 atoms, 64 k-points, spin-polarised): 7.7 min on 16 vCPUs (Intel Xeon)."]}}